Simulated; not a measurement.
{"formula": "ScZrGa4", "space_group": "Immm", "property": "plasma frequency and Fermi velocity", "method": {"name": "r²SCAN", "program": "The DFT code and BoltzTraP2 26.3.1", "known_error": "In our tests on 28 metals, its plasma frequencies missed the measured ones by 13% in the median and were mostly too high, most of all in the magnets Fe and FeSn, at 1.7 and 2.6 times the measured."}, "notes": ["BoltzTraP2 interpolated the bands from 356 irreducible k-points. The sums over the Fermi surface are at 300 K, without spin–orbit coupling. The plasma frequency is Drude's, unscreened. All electrons are taken to have one mean free path λ, which isn't calculated. Correlations that make electrons heavier are left out."], "caution": "The crystal's structure or ground state is in some doubt; see the notes after the results.", "values": {"plasma_frequency_eV": 4.31, "rms_fermi_velocity_1e5_m_per_s": 6.43, "resistivity_times_mean_free_path_1e-16_ohm_m2": 17.7, "lowest_plasma_frequency_eV": 3.22, "highest_plasma_frequency_eV": 5.9, "resistivity_times_mean_free_path_along_best_axis_1e-16_ohm_m2": 9.76, "resistivity_times_mean_free_path_along_worst_axis_1e-16_ohm_m2": 30.0}, "structure": {"cell": {"a": 4.234, "b": 6.723, "c": 7.353}, "sites": [["Sc", "2a", 0, 0, 0], ["Zr", "2d", 0.5, 0, 0.5], ["Ga", "8l", 0, 0.2554, 0.3338]], "relaxed_in": "r²SCAN", "starting_structure": "a calculated one from the Alexandria database"}, "ground_state": {"method": "r²SCAN", "program": "dft", "energy_above_hull_meV_per_atom": 57, "magnetic_order": "none"}, "notes_on_the_results": {"notes": ["The plasma frequency is 5.90 eV along b, 3.24 along c and 3.22 along a, with a root mean square of 4.31. On their own k-mesh, these sums have 0.30 states per eV and atom at the Fermi level.", "The resistivity times λ is 9.76 × 10⁻¹⁶ Ω m² along b, 30.0 along c and 30.0 along a, with a harmonic mean of 17.7.", "The remaining notes are on the crystal's structure and ground state.", "Another structure of this formula, one built by analogy with a form of ScZrB₄, in space group Imm2, lies 56 meV per atom below the crystal."]}, "run_times": {"this_property": ["r²SCAN single point with band energies (6 atoms, 500 k-points, bands at 136 k-points): 18 s on 4 vCPUs (Intel Xeon).", "r²SCAN single point with band energies, 2 runs (6 atoms, 500 k-points): 6 s (bands at 320 k-points) and 7 s (bands at 356 k-points) on 16 vCPUs (AMD EPYC).", "BoltzTraP2, band interpolation and Boltzmann transport, 2 runs (6 atoms, 4 bands): 5 s (136 irreducible k-points) and 6 s (356 irreducible k-points) on 4 vCPUs (AMD EPYC).", "Together these used 5.4 vCPU-minutes."]}}